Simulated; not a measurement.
{"formula": "Ag5Au4Zn4", "space_group": "I4/m", "property": "Bader charges", "method": {"name": "r²SCAN, with Bader's analysis of the density", "program": "our DFT code", "known_error": "In our tests on over 100 crystals, our DFT code's and VASP's mean charges of an element differed by 0.01 e in the median, and by about 0.3 e at most, in perchlorates, where our DFT code's match a calculation with all the electrons."}, "notes": ["Sites are numbered by element in the order of the structure's list, and are given only where an element's atoms differ by 0.05 e or more.", "A Bader charge is not an oxidation state: in a salt it's usually smaller, and in an alloy it also counts how the atoms share the space.", "Our own script averages the atoms' charges, and gives any maximum of the density on a bond between two like atoms of a non-metal or metalloid to those atoms.", "Electrons between the atoms, as in an electride, count as an atom's unless the density has a maximum there.", "The values leave out spin–orbit coupling."], "values": {"mean_charges_e": {"Ag": -0.05, "Au": -0.43, "Zn": 0.49}, "charges_of_unlike_sites_e": {"Ag1": -0.11, "Ag2": -0.03}, "mean_basin_volumes_Å3": {"Ag": 16.6, "Au": 19.8, "Zn": 12.4}}, "structure": {"cell": {"a": 10.194, "c": 4.084}, "sites": [["Ag", "2a", 0, 0, 0], ["Ag", "8h", 0.3116, 0.4465, 0], ["Au", "8h", 0.0916, 0.6226, 0], ["Zn", "8h", 0.142, 0.2359, 0]], "relaxed_in": "r²SCAN", "starting_structure": "a calculated one from the Alexandria database"}, "ground_state": {"method": "r²SCAN", "program": "our DFT code", "energy_above_hull_meV_per_atom": 55, "magnetic_order": "none"}, "run_times": {"this_property": ["Our DFT code, r²SCAN single point with Bader charges (13 atoms, 648 k-points): 22 s on 16 vCPUs (Intel Xeon)."]}}